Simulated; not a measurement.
{"material": "amorphous SiZrO₄ on Si", "family": "amorphous insulators on silicon, germanium and other cubic channels", "design": {"channel": "Si", "host": "Si", "guest": "Zr", "share": 0.5, "nitrogen": 0}, "what": "one periodic stack of amorphous SiZrO₄ and Si(001), with two interfaces", "formula": "Zr20O96Si108", "method": "A stack is periodic, with two abrupt interfaces on Si(001), and has no native oxide, interlayer, hydrogen or fixed charge. The insulator has just enough extra anions to take the electrons of the faces' cut bonds. The insulator was melted and quenched between the faces by the learned potential PET-MAD, with every mass set to 25 u, under restraints that keep the channel whole, its back bonds free of anions, the anions apart and the film unpolarised. Then r²SCAN relaxed it for up to about eight steps at one k-point, with the channel's inner planes held, and lined up the two sides by the potentials at their atoms. The insulator's edges are medians over 6 cells of the glass alone, which PET-MAD quenched and r²SCAN relaxed. They are from PBE0 with 1/ε∞ of exact exchange, in one snapshot of PET-MAD's zero-point and 300 K vibrations. The channel's edges are HSE06's at r²SCAN's lattice, with the valence edge raised as spin–orbit coupling raises r²SCAN's. The code is our DFT code, but for the channel's lattice and spin–orbit shift and the glass's ε∞, which are VASP's.", "check_against_measurements": {"summary": "This method failed its check, against internal photoemission from one group on 12 channels and photoemission from seven groups on silicon. Between channels, a change in the insulator's conduction edge over the channel's valence edge was 0.68 eV off (root mean square), where 0.5 was allowed and predicting no change gives 0.70. A change of insulator was 0.69 eV off for electrons, against 0.64, and 0.87 for holes, against 0.92. Without silica, both were about twice as far off as predicting no change. Against internal photoemission, the conduction edges of insulators other than silica lay 0.5 eV too low on silicon, on average, and 0.5 eV too high on germanium. Barriers for holes were 0.7 eV too high on average, and Al₂O₃'s and HfO₂'s on silicon 0.9 to 2.3 eV too high. Nine of the alloy channels weren't compared, SiGe among them. The channel's gap, which the barrier for electrons subtracts, is unchecked, as are the density, the permittivity and the bonds.", "properties": {}}, "caveats": ["The potential feels no long-range field, and it sets where the ions near the interface end up, and so the interface's dipole. Melting eight pairs again in r²SCAN moved their mean barriers by up to 0.7 eV, and the standard errors leave that out.", "A stack has a gap if r²SCAN gives it over 0.3 eV at its one k-point. The others are averaged in, and the mean is unsound if they are the majority.", "By our own rule, a cell is partly crystallised if its cations' strongest Bragg peak is over half a perfect crystal's. Glassy ones have 0.15 to 0.4 of it, and some lie between.", "The hybrid's gaps of these glasses can miss those of real films by about 2 eV either way. Silica's is 9.9 eV against a measured 8.9 (Afanas'ev and Stesmans, 2000)."], "against_photoemission": "This very pair wasn't compared. In the check's Si₀.₆Hf₀.₄O₂ on Si, the insulator's conduction edge over the channel's valence edge is 0.28 eV above one group's measured value, and the barrier for holes is 1.22 eV above one group's measured value. In the check's SiO₂ on Si, the insulator's conduction edge over the channel's valence edge is 0.11 eV below the median of 3 series of measurements (whose values span 0.2 eV), and the barrier for holes is 1.13 eV above the median of 5 series of measurements (whose values span 0.5 eV). In the check's ZrO₂ on Si, the insulator's conduction edge over the channel's valence edge is 0.57 eV below the median of 3 series of measurements (whose values span 1.0 eV), and the barrier for holes is 0.30 eV above the median of 3 series of measurements (whose values span 0.6 eV). This design may miss by another amount.", "this_stack": {"electron_barrier_ev": 2.062, "hole_barrier_ev": 4.129, "r2scan_gap_at_one_k_point_ev": 0.16}, "mean_of_all_stacks": {"electron_barrier_ev": 1.685, "hole_barrier_ev": 4.507, "percent_with_a_gap": 90.0}, "partly_crystallised": false, "strongest_bragg_peak_of_the_cations": 0.162, "mean_atom_of_the_channel_faces": {"bonds_to_insulator_anions": 1.875, "bonds_to_insulator_cations": 0.0, "bonds_along_the_face": 0.125, "share_with_under_four_bonds": 0.0}, "largest_force_left_ev_angstrom": 0.125, "quench_ps": 13.8, "structure_from_learned_potential": {"lattice_angstrom": [[10.88, 0.0, 0.0], [0.0, 10.88, 0.0], [0.0, 0.0, 31.106]], "sites_fractional": [["Si", 0.9913, 0.9926, 0.43], ["Si", 0.2641, 0.2724, 0.4441], ["Si", 0.955, 0.4603, 0.4315], ["Si", 0.248, 0.7621, 0.4366], ["Si", 0.4586, 0.9689, 0.4418], ["Si", 0.7929, 0.2941, 0.4263], ["Si", 0.4836, 0.475, 0.4371], ["Si", 0.7794, 0.7862, 0.4328], ["Si", 0.1222, 0.3694, 0.3949], ["Si", 0.364, 0.1224, 0.3984], ["Si", 0.1232, 0.8713, 0.3886], ["Si", 0.3721, 0.6235, 0.3961], ["Si", 0.627, 0.3809, 0.3899], ["Si", 0.8775, 0.1299, 0.3878], ["Si", 0.6173, 0.8812, 0.3953], ["Si", 0.8711, 0.6254, 0.3917], ["Si", 0.0055, 0.2517, 0.3475], ["Si", 0.2501, 0.0017, 0.3497], ["Si", 0.9986, 0.7452, 0.3478], ["Si", 0.2475, 0.4991, 0.3512], ["Si", 0.4968, 0.2437, 0.3519], ["Si", 0.7439, 0.0014, 0.3495], ["Si", 0.4989, 0.7482, 0.3514], ["Si", 0.7486, 0.5046, 0.3473], ["Si", 0.125, 0.125, 0.306], ["Si", 0.375, 0.375, 0.306], ["Si", 0.125, 0.625, 0.306], ["Si", 0.375, 0.875, 0.306], ["Si", 0.625, 0.125, 0.306], ["Si", 0.875, 0.375, 0.306], ["Si", 0.625, 0.625, 0.306], ["Si", 0.875, 0.875, 0.306], ["Si", 0.0, 0.0, 0.2623], ["Si", 0.25, 0.25, 0.2623], ["Si", 0.0, 0.5, 0.2623], ["Si", 0.25, 0.75, 0.2623], ["Si", 0.5, 0.0, 0.2623], ["Si", 0.75, 0.25, 0.2623], ["Si", 0.5, 0.5, 0.2623], ["Si", 0.75, 0.75, 0.2623], ["Si", 0.125, 0.375, 0.2186], ["Si", 0.375, 0.125, 0.2186], ["Si", 0.125, 0.875, 0.2186], ["Si", 0.375, 0.625, 0.2186], ["Si", 0.625, 0.375, 0.2186], ["Si", 0.875, 0.125, 0.2186], ["Si", 0.625, 0.875, 0.2186], ["Si", 0.875, 0.625, 0.2186], ["Si", 0.0, 0.25, 0.1749], ["Si", 0.25, 0.0, 0.1749], ["Si", 0.0, 0.75, 0.1749], ["Si", 0.25, 0.5, 0.1749], ["Si", 0.5, 0.25, 0.1749], ["Si", 0.75, 0.0, 0.1749], ["Si", 0.5, 0.75, 0.1749], ["Si", 0.75, 0.5, 0.1749], ["Si", 0.125, 0.125, 0.1312], ["Si", 0.375, 0.375, 0.1312], ["Si", 0.125, 0.625, 0.1312], ["Si", 0.375, 0.875, 0.1312], ["Si", 0.625, 0.125, 0.1312], ["Si", 0.875, 0.375, 0.1312], ["Si", 0.625, 0.625, 0.1312], ["Si", 0.875, 0.875, 0.1312], ["Si", 0.0045, 0.9911, 0.0856], ["Si", 0.2565, 0.2474, 0.0879], ["Si", 0.0011, 0.4973, 0.0874], ["Si", 0.2535, 0.7538, 0.0841], ["Si", 0.5007, 0.9955, 0.087], ["Si", 0.753, 0.2493, 0.0853], ["Si", 0.5019, 0.5002, 0.0846], ["Si", 0.7532, 0.7506, 0.0871], ["Si", 0.1363, 0.3765, 0.0454], ["Si", 0.3787, 0.1213, 0.0429], ["Si", 0.1311, 0.8765, 0.0358], ["Si", 0.3863, 0.6356, 0.0395], ["Si", 0.6294, 0.3751, 0.0393], ["Si", 0.8778, 0.1138, 0.0429], ["Si", 0.63, 0.8754, 0.0429], ["Si", 0.8804, 0.6266, 0.0435], ["Si", 0.0304, 0.224, 0.0071], ["Si", 0.2389, 0.0322, 0.9919], ["Si", 0.0245, 0.72, 0.9954], ["Si", 0.2412, 0.5219, 0.0005], ["Si", 0.5222, 0.2222, 0.9988], ["Si", 0.7291, 0.0156, 0.9958], ["Si", 0.5377, 0.7407, 0.9923], ["Si", 0.7387, 0.5263, 0.998], ["O", 0.1387, 0.9452, 0.8646], ["Si", 0.7117, 0.7522, 0.5292], ["O", 0.9523, 0.113, 0.8207], ["Si", 0.5731, 0.124, 0.8135], ["O", 0.5408, 0.7555, 0.8547], ["O", 0.2127, 0.5008, 0.5176], ["O", 0.0659, 0.2816, 0.5745], ["Si", 0.4609, 0.1735, 0.6021], ["Zr", 0.4159, 0.204, 0.7144], ["Si", 0.2861, 0.5809, 0.7729], ["O", 0.6723, 0.5504, 0.7328], ["O", 0.5179, 0.8116, 0.9467], ["O", 0.8602, 0.2826, 0.6989], ["Zr", 0.7741, 0.6066, 0.668], ["O", 0.3868, 0.5975, 0.6488], ["Zr", 0.3207, 0.3017, 0.8248], ["Si", 0.2791, 0.4877, 0.6549], ["Zr", 0.1426, 0.7804, 0.8361], ["O", 0.8177, 0.4869, 0.9538], ["O", 0.9888, 0.9742, 0.6586], ["O", 0.2354, 0.8898, 0.7029], ["Zr", 0.0164, 0.9107, 0.7166], ["O", 0.5879, 0.4956, 0.8105], ["O", 0.8438, 0.2169, 0.6097], ["Si", 0.6746, 0.6919, 0.7518], ["Si", 0.0708, 0.5956, 0.718], ["O", 0.7511, 0.9504, 0.9496], ["O", 0.7273, 0.7571, 0.7054], ["O", 0.3455, 0.6622, 0.7354], ["O", 0.0014, 0.5223, 0.476], ["Zr", 0.34, 0.9489, 0.6524], ["O", 0.5028, 0.0177, 0.4884], ["O", 0.4954, 0.0484, 0.8508], ["O", 0.5757, 0.2645, 0.6153], ["Si", 0.1054, 0.4533, 0.871], ["O", 0.6031, 0.4488, 0.9139], ["O", 0.6349, 0.0306, 0.7783], ["O", 0.6179, 0.8654, 0.5384], ["O", 0.1292, 0.1332, 0.9827], ["O", 0.0618, 0.3271, 0.7412], ["O", 0.6823, 0.3679, 0.5315], ["O", 0.7129, 0.4397, 0.6493], ["Zr", 0.6408, 0.5653, 0.8692], ["Si", 0.471, 0.7235, 0.6448], ["O", 0.1337, 0.5986, 0.7662], ["O", 0.8341, 0.3693, 0.7753], ["Zr", 0.1267, 0.0544, 0.809], ["Si", 0.9489, 0.7206, 0.5796], ["O", 0.883, 0.2256, 0.5274], ["Zr", 0.6554, 0.8688, 0.9023], ["O", 0.4199, 0.1227, 0.6493], ["O", 0.6016, 0.6473, 0.6375], ["O", 0.453, 0.2576, 0.9552], ["O", 0.9669, 0.7382, 0.948], ["O", 0.4565, 0.299, 0.8622], ["Si", 0.739, 0.2352, 0.5178], ["O", 0.6852, 0.2293, 0.8198], ["O", 0.1701, 0.5289, 0.6869], ["O", 0.4839, 0.2225, 0.7826], ["O", 0.771, 0.7233, 0.7897], ["O", 0.4458, 0.02, 0.7223], ["Zr", 0.8746, 0.2733, 0.8362], ["Zr", 0.4267, 0.4008, 0.9158], ["Si", 0.5711, 0.0064, 0.5351], ["O", 0.1003, 0.6014, 0.8616], ["O", 0.0817, 0.0635, 0.4594], ["O", 0.429, 0.5703, 0.8814], ["O", 0.9545, 0.7764, 0.8513], ["O", 0.2327, 0.2604, 0.4932], ["O", 0.4893, 0.0446, 0.5763], ["O", 0.8439, 0.2852, 0.8979], ["O", 0.2, 0.9925, 0.6161], ["O", 0.6379, 0.6292, 0.9823], ["O", 0.6757, 0.1112, 0.5353], ["O", 0.7238, 0.737, 0.4773], ["Si", 0.0549, 0.9643, 0.6119], ["O", 0.9905, 0.0513, 0.5764], ["O", 0.0153, 0.4575, 0.914], ["Zr", 0.2217, 0.3473, 0.5546], ["O", 0.9509, 0.2892, 0.97], ["O", 0.365, 0.2477, 0.5743], ["O", 0.0212, 0.7273, 0.7038], ["O", 0.2468, 0.1414, 0.8522], ["O", 0.3088, 0.8005, 0.8787], ["Si", 0.1055, 0.5922, 0.5054], ["O", 0.8424, 0.9365, 0.7428], ["Zr", 0.7307, 0.2315, 0.6579], ["O", 0.82, 0.515, 0.8605], ["Zr", 0.3738, 0.8443, 0.7473], ["O", 0.8841, 0.8894, 0.4428], ["O", 0.4831, 0.8239, 0.6837], ["O", 0.6692, 0.6158, 0.543], ["Zr", 0.8498, 0.8826, 0.8089], ["O", 0.2756, 0.9119, 0.7971], ["O", 0.7422, 0.7117, 0.8988], ["Si", 0.8992, 0.375, 0.9337], ["O", 0.8398, 0.7849, 0.5515], ["O", 0.0403, 0.3637, 0.836], ["O", 0.4994, 0.4761, 0.5715], ["O", 0.4023, 0.8125, 0.6113], ["O", 0.6305, 0.1251, 0.9851], ["O", 0.3027, 0.4692, 0.9581], ["Zr", 0.5324, 0.4521, 0.6334], ["O", 0.2427, 0.1913, 0.7733], ["Si", 0.5955, 0.4898, 0.5326], ["Zr", 0.9177, 0.6421, 0.8947], ["O", 0.133, 0.6186, 0.9868], ["O", 0.2304, 0.4556, 0.6086], ["O", 0.5336, 0.5067, 0.4849], ["O", 0.2349, 0.2111, 0.6926], ["O", 0.558, 0.785, 0.7599], ["O", 0.045, 0.881, 0.7872], ["O", 0.7447, 0.9483, 0.854], ["O", 0.1654, 0.7032, 0.4751], ["O", 0.3155, 0.669, 0.8157], ["O", 0.5833, 0.2963, 0.7098], ["Si", 0.9485, 0.194, 0.5736], ["O", 0.7209, 0.2285, 0.4662], ["O", 0.0421, 0.8238, 0.5957], ["O", 0.3573, 0.8596, 0.4501], ["O", 0.2438, 0.4032, 0.8747], ["O", 0.8831, 0.6486, 0.6196], ["O", 0.324, 0.4406, 0.7782], ["Zr", 0.6523, 0.9451, 0.7218], ["O", 0.3839, 0.3855, 0.6704], ["O", 0.0696, 0.0825, 0.7403], ["O", 0.027, 0.6377, 0.5463], ["O", 0.2981, 0.0075, 0.9441], ["O", 0.9392, 0.5131, 0.7135], ["Si", 0.9224, 0.3705, 0.7329], ["Zr", 0.6375, 0.372, 0.7711], ["Si", 0.4045, 0.6991, 0.8601], ["O", 0.6836, 0.06, 0.6753], ["Zr", 0.3236, 0.9951, 0.8819], ["Si", 0.1466, 0.2076, 0.7329], ["O", 0.3804, 0.3686, 0.4381]]}, "structure_after_r2scan": {"lattice_angstrom": [[10.88, 0.0, 0.0], [0.0, 10.88, 0.0], [0.0, 0.0, 31.106]], "sites_fractional": [["Si", 0.9861, 0.9896, 0.4367], ["Si", 0.2633, 0.2729, 0.4459], ["Si", 0.9543, 0.4635, 0.4342], ["Si", 0.2478, 0.7637, 0.4403], ["Si", 0.4567, 0.9684, 0.4436], ["Si", 0.7923, 0.2986, 0.4285], ["Si", 0.4812, 0.4759, 0.4384], ["Si", 0.7743, 0.7844, 0.4342], ["Si", 0.1209, 0.3723, 0.397], ["Si", 0.364, 0.1229, 0.3998], ["Si", 0.1224, 0.8731, 0.3915], ["Si", 0.3694, 0.6253, 0.3971], ["Si", 0.6254, 0.3815, 0.3903], ["Si", 0.8758, 0.1306, 0.3906], ["Si", 0.6144, 0.8815, 0.3964], ["Si", 0.8705, 0.6259, 0.3932], ["Si", 0.0053, 0.2504, 0.3492], ["Si", 0.2493, 0.0015, 0.351], ["Si", 0.9991, 0.7469, 0.3498], ["Si", 0.2466, 0.4988, 0.3523], ["Si", 0.4964, 0.2438, 0.3526], ["Si", 0.7448, 0.0016, 0.3512], ["Si", 0.498, 0.7481, 0.352], ["Si", 0.7487, 0.505, 0.348], ["Si", 0.125, 0.125, 0.306], ["Si", 0.375, 0.375, 0.306], ["Si", 0.125, 0.625, 0.306], ["Si", 0.375, 0.875, 0.306], ["Si", 0.625, 0.125, 0.306], ["Si", 0.875, 0.375, 0.306], ["Si", 0.625, 0.625, 0.306], ["Si", 0.875, 0.875, 0.306], ["Si", 0.0, 0.0, 0.2623], ["Si", 0.25, 0.25, 0.2623], ["Si", 0.0, 0.5, 0.2623], ["Si", 0.25, 0.75, 0.2623], ["Si", 0.5, 0.0, 0.2623], ["Si", 0.75, 0.25, 0.2623], ["Si", 0.5, 0.5, 0.2623], ["Si", 0.75, 0.75, 0.2623], ["Si", 0.125, 0.375, 0.2186], ["Si", 0.375, 0.125, 0.2186], ["Si", 0.125, 0.875, 0.2186], ["Si", 0.375, 0.625, 0.2186], ["Si", 0.625, 0.375, 0.2186], ["Si", 0.875, 0.125, 0.2186], ["Si", 0.625, 0.875, 0.2186], ["Si", 0.875, 0.625, 0.2186], ["Si", 0.0, 0.25, 0.1749], ["Si", 0.25, 0.0, 0.1749], ["Si", 0.0, 0.75, 0.1749], ["Si", 0.25, 0.5, 0.1749], ["Si", 0.5, 0.25, 0.1749], ["Si", 0.75, 0.0, 0.1749], ["Si", 0.5, 0.75, 0.1749], ["Si", 0.75, 0.5, 0.1749], ["Si", 0.125, 0.125, 0.1312], ["Si", 0.375, 0.375, 0.1312], ["Si", 0.125, 0.625, 0.1312], ["Si", 0.375, 0.875, 0.1312], ["Si", 0.625, 0.125, 0.1312], ["Si", 0.875, 0.375, 0.1312], ["Si", 0.625, 0.625, 0.1312], ["Si", 0.875, 0.875, 0.1312], ["Si", 0.0049, 0.9912, 0.0863], ["Si", 0.2562, 0.2463, 0.0889], ["Si", 0.001, 0.4973, 0.0886], ["Si", 0.2527, 0.7533, 0.0849], ["Si", 0.4996, 0.9962, 0.0882], ["Si", 0.7531, 0.2484, 0.0865], ["Si", 0.502, 0.5, 0.0859], ["Si", 0.7535, 0.7494, 0.0884], ["Si", 0.134, 0.3748, 0.0477], ["Si", 0.3773, 0.1206, 0.0441], ["Si", 0.1293, 0.8751, 0.0366], ["Si", 0.3841, 0.6329, 0.0413], ["Si", 0.6288, 0.3742, 0.0415], ["Si", 0.8765, 0.1134, 0.0444], ["Si", 0.6281, 0.8739, 0.0457], ["Si", 0.8791, 0.6253, 0.0452], ["Si", 0.0275, 0.2256, 0.0096], ["Si", 0.2362, 0.0313, 0.9948], ["Si", 0.0219, 0.7174, 0.998], ["Si", 0.2379, 0.518, 0.0041], ["Si", 0.5217, 0.2231, 0.002], ["Si", 0.7266, 0.0134, 0.0001], ["Si", 0.5347, 0.739, 0.9969], ["Si", 0.7369, 0.5245, 0.0013], ["O", 0.1338, 0.9452, 0.8649], ["Si", 0.7076, 0.7579, 0.5303], ["O", 0.942, 0.1069, 0.8231], ["Si", 0.5674, 0.123, 0.8156], ["O", 0.5355, 0.7525, 0.8576], ["O", 0.2109, 0.4968, 0.5194], ["O", 0.0674, 0.2664, 0.5783], ["Si", 0.4561, 0.171, 0.6044], ["Zr", 0.4123, 0.199, 0.7153], ["Si", 0.28, 0.5823, 0.7742], ["O", 0.6657, 0.5547, 0.7364], ["O", 0.5146, 0.8101, 0.9513], ["O", 0.8446, 0.2896, 0.7042], ["Zr", 0.7616, 0.6079, 0.6688], ["O", 0.3747, 0.5976, 0.6501], ["Zr", 0.3163, 0.3013, 0.8265], ["Si", 0.2685, 0.4858, 0.6555], ["Zr", 0.1342, 0.7812, 0.835], ["O", 0.8132, 0.4843, 0.957], ["O", 0.9809, 0.9828, 0.6597], ["O", 0.2306, 0.9003, 0.6992], ["Zr", 0.0063, 0.9155, 0.7172], ["O", 0.5772, 0.4893, 0.8143], ["O", 0.8445, 0.224, 0.6142], ["Si", 0.6672, 0.6984, 0.7529], ["Si", 0.0648, 0.5987, 0.7194], ["O", 0.7482, 0.9461, 0.9542], ["O", 0.7219, 0.7601, 0.7065], ["O", 0.3386, 0.6647, 0.7371], ["O", 0.9953, 0.5224, 0.4803], ["Zr", 0.3246, 0.9443, 0.6446], ["O", 0.5036, 0.0218, 0.4899], ["O", 0.4884, 0.0479, 0.8528], ["O", 0.5674, 0.2636, 0.619], ["Si", 0.0973, 0.4545, 0.8714], ["O", 0.5946, 0.4543, 0.9178], ["O", 0.6405, 0.028, 0.7835], ["O", 0.6306, 0.8815, 0.5417], ["O", 0.1281, 0.1343, 0.9869], ["O", 0.0532, 0.3284, 0.7438], ["O", 0.6809, 0.3857, 0.5364], ["O", 0.6979, 0.4407, 0.6532], ["Zr", 0.6327, 0.5666, 0.8721], ["Si", 0.4586, 0.7224, 0.6434], ["O", 0.1273, 0.6014, 0.768], ["O", 0.8287, 0.3752, 0.7797], ["Zr", 0.1197, 0.0548, 0.8098], ["Si", 0.9449, 0.7134, 0.5814], ["O", 0.8748, 0.2382, 0.5316], ["Zr", 0.6507, 0.8676, 0.9068], ["O", 0.4113, 0.1142, 0.6509], ["O", 0.5903, 0.6476, 0.6392], ["O", 0.4542, 0.2613, 0.9585], ["O", 0.9655, 0.7333, 0.9502], ["O", 0.4479, 0.2954, 0.8658], ["Si", 0.7319, 0.2524, 0.521], ["O", 0.6773, 0.231, 0.8225], ["O", 0.1621, 0.528, 0.6887], ["O", 0.4767, 0.2196, 0.7854], ["O", 0.7587, 0.7346, 0.7918], ["O", 0.452, 0.0218, 0.7286], ["Zr", 0.866, 0.2693, 0.8385], ["Zr", 0.419, 0.4012, 0.9182], ["Si", 0.5704, 0.0162, 0.5364], ["O", 0.0908, 0.6023, 0.8618], ["O", 0.0618, 0.0553, 0.4717], ["O", 0.4185, 0.5733, 0.8855], ["O", 0.9471, 0.7821, 0.8527], ["O", 0.2277, 0.2545, 0.495], ["O", 0.4843, 0.0419, 0.5786], ["O", 0.8404, 0.2847, 0.9003], ["O", 0.1825, 0.997, 0.6122], ["O", 0.6357, 0.6284, 0.9878], ["O", 0.6613, 0.1335, 0.54], ["O", 0.7157, 0.7365, 0.479], ["Si", 0.0372, 0.9648, 0.6117], ["O", 0.9632, 0.0462, 0.5771], ["O", 0.0101, 0.4603, 0.9154], ["Zr", 0.2162, 0.3408, 0.5548], ["O", 0.9505, 0.2921, 0.9722], ["O", 0.3603, 0.2473, 0.5776], ["O", 0.0193, 0.7322, 0.7058], ["O", 0.2384, 0.142, 0.854], ["O", 0.3023, 0.8028, 0.8792], ["Si", 0.1048, 0.5907, 0.5077], ["O", 0.8359, 0.9425, 0.7436], ["Zr", 0.7249, 0.2367, 0.6601], ["O", 0.8113, 0.5173, 0.8639], ["Zr", 0.3639, 0.8493, 0.7441], ["O", 0.8786, 0.886, 0.4469], ["O", 0.466, 0.827, 0.6809], ["O", 0.6486, 0.6311, 0.5474], ["Zr", 0.8404, 0.8944, 0.8113], ["O", 0.2629, 0.9091, 0.7949], ["O", 0.7353, 0.7095, 0.9041], ["Si", 0.8963, 0.3762, 0.9355], ["O", 0.8395, 0.7753, 0.552], ["O", 0.0301, 0.3611, 0.8384], ["O", 0.4872, 0.4782, 0.5721], ["O", 0.3905, 0.8037, 0.6075], ["O", 0.6292, 0.1239, 0.9899], ["O", 0.2944, 0.4622, 0.9613], ["Zr", 0.5196, 0.4526, 0.6336], ["O", 0.2317, 0.1933, 0.7759], ["Si", 0.586, 0.5014, 0.534], ["Zr", 0.9117, 0.6462, 0.8959], ["O", 0.1292, 0.6147, 0.9916], ["O", 0.2197, 0.451, 0.6097], ["O", 0.5323, 0.5152, 0.4857], ["O", 0.2308, 0.2143, 0.6952], ["O", 0.5484, 0.79, 0.7589], ["O", 0.0339, 0.8838, 0.788], ["O", 0.742, 0.9497, 0.8598], ["O", 0.1652, 0.7034, 0.4788], ["O", 0.3075, 0.6657, 0.8182], ["O", 0.573, 0.2965, 0.7133], ["Si", 0.9407, 0.1937, 0.5757], ["O", 0.7163, 0.2452, 0.4698], ["O", 0.0282, 0.8203, 0.6012], ["O", 0.3548, 0.8615, 0.4559], ["O", 0.2354, 0.4035, 0.8757], ["O", 0.876, 0.6414, 0.6212], ["O", 0.3169, 0.442, 0.7805], ["Zr", 0.6468, 0.9507, 0.7241], ["O", 0.376, 0.3868, 0.6716], ["O", 0.0621, 0.0852, 0.7417], ["O", 0.0345, 0.6344, 0.551], ["O", 0.2932, 0.0068, 0.9464], ["O", 0.9321, 0.5184, 0.7175], ["Si", 0.9148, 0.3764, 0.7365], ["Zr", 0.6318, 0.3748, 0.7729], ["Si", 0.397, 0.6993, 0.8614], ["O", 0.676, 0.0674, 0.6781], ["Zr", 0.3159, 0.9964, 0.8838], ["Si", 0.1396, 0.2104, 0.7344], ["O", 0.3804, 0.3694, 0.445]]}, "definitions": "The barrier for holes is the channel's valence edge less the insulator's, and that for electrons is the insulator's conduction edge less the channel's. By our own rule, the glass's valence edge passes over one filled level for every 20 anions, which in oxides usually puts it 0.2 to 0.7 eV under the highest, and with nitrogen can put it further. Its conduction edge passes over up to as many empty levels that are spread over fewer than ten atoms.", "run_times": ["r²SCAN and HSE06 on the channel's crystal in our DFT code (8 atoms): 26 s on 16 vCPUs (Intel Xeon).", "melt, quench and vibrations of the glass with PET-MAD, 6 runs (108 atoms): 3,154 to 3,234 s each on 4 vCPUs (AMD EPYC).", "r²SCAN relaxation of the glass in our DFT code, 6 runs (108 atoms): 109 to 678 s each on 16 vCPUs (AMD EPYC, Intel Xeon).", "levels of the glass in our DFT code, once with HSE06 and twice with dielectric-dependent PBE0, 6 runs (108 atoms): 219 to 726 s each on 16 vCPUs (AMD EPYC, Intel Xeon).", "melt and quench of the insulator on the channel with PET-MAD, 10 runs (224 atoms): 966 to 2,004 s each on 16 vCPUs (AMD EPYC, Intel Xeon).", "r²SCAN relaxation of the stack in our DFT code, 10 runs (224 atoms): 88 to 419 s each on 16 vCPUs (AMD EPYC, Intel Xeon)."]}